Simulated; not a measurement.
{"formula": "BiCrO4", "space_group": "Fddd", "property": "magnetic ordering temperature, exchange couplings and magnons", "method": {"name": "r²SCAN linear response, with a classical Monte Carlo", "program": "The DFT code and UppASD 6.0.2"}, "notes": ["The spins are turned slightly, with all the electrons free to relax, and the energy is mapped on E = −Σ J e·e over pairs of unit vectors, so a positive J favours parallel spins.", "The response leaves out the U with which the crystal was relaxed.", "The Curie–Weiss temperature is much rougher than an ordering temperature, and can have the wrong sign where couplings compete.", "A coupling's neighbours are the number of such pairs that an atom of its first site has, on average.", "The values leave out spin–orbit coupling.", "The remaining notes are on the crystal's structure and ground state.", "r²SCAN+U can choose the wrong magnetic order, or give one to a crystal that really has none."], "caution": "Some of these results are doubtful; see the notes after them.", "structure": {"origin_choice": 2, "cell": {"a": 6.407, "b": 10.08, "c": 10.498}, "sites": [["Bi", "8a", 0.125, 0.125, 0.125], ["Cr", "8b", 0.125, 0.125, 0.625], ["O", "32h", 0.0461, 0.2798, 0.9587]], "relaxed_in": "r²SCAN+U (U = 1 eV on Cr)", "starting_structure": "a calculated one from the Materials Project"}, "values": {"curie_temperature_K": 170, "mean_field_temperature_K": 220, "curie_weiss_temperature_K": 220, "model_keeps_the_order": true, "magnon_bandwidth_meV": 174, "spin_wave_stiffness_meV_Å2": 476, "exchange_stiffness_pJ_per_m": 2.2, "mean_spins_with_what_they_induce_μB": {"Cr": 1.0}, "chief_couplings": [{"pair": "Cr–Cr", "distance_Å": 3.98, "neighbours": 4, "J_meV": 2.7}, {"pair": "Cr–Cr", "distance_Å": 5.97, "neighbours": 4, "J_meV": 0.6}, {"pair": "Cr–Cr", "distance_Å": 6.03, "neighbours": 4, "J_meV": 4.0}, {"pair": "Cr–Cr", "distance_Å": 6.15, "neighbours": 4, "J_meV": 0.34}, {"pair": "Cr–Cr", "distance_Å": 6.41, "neighbours": 2, "J_meV": 12.3}, {"pair": "Cr–Cr", "distance_Å": 7.28, "neighbours": 4, "J_meV": 1.1}]}, "ground_state": {"method": "r²SCAN+U", "program": "dft", "energy_above_hull_meV_per_atom": 69, "magnetic_order": "ferromagnetic"}, "notes_on_the_results": {"notes": ["An oxide or a halide without a gap is often a false metal, whose couplings can be far from the real crystal's.", "In this calculation it is a metal.", "All of one atom's couplings add up to: Cr +56.9 meV. The model fades them out between 12 and 24 Å, and each sum is of the faded ones, though the chief couplings are given whole.", "In the model this order is stable against every small turn, so no spiral, canting or other order lies lower.", "Moments this small change their size as they turn, which the model leaves out, so the temperatures may be wrong by a factor of two or more.", "The magnons are from linear spin-wave theory without anisotropy. Their stiffness is the geometric mean of three principal values that run from 300 to 1200 meV Å². The higher magnons would be broadened by the electrons' spin flips. The model holds these small moments at a fixed size, so its magnons may be far off.", "The response is on a k-mesh of 500 points, with a smearing of 0.1 eV.", "A metal's distant couplings converge slowly. In our test on 142 metals of up to 16 atoms, by the force theorem, a k-mesh 1.5 times as fine, with the couplings faded out by 36 Å, changed the mean-field temperature by a median 1%. It changed those stiffnesses and magnon speeds that we would give as values by a median 3%, and one in ten by over 14%, and it reversed the order's stability against small turns in 9 of the metals.", "The remaining notes are on the crystal's structure and ground state.", "Another structure of this formula, one built by analogy with a form of BiVO₄, in space group I4_1/a, lies 7 meV per atom below the crystal.", "The crystal comes out as a metal with its U, which suits insulators: a U favours moments, and an order of charges or orbitals that would open a gap can be missed.", "Spin–orbit coupling takes the ground state's density of states at the Fermi level from 0.10 to 0.13 per eV per atom."]}, "run_times": {"this_property": ["r²SCAN single point (12 atoms, 105 k-points, spin-polarised, light settings): 17 s on 4 vCPUs (Intel Xeon).", "r²SCAN single point with exchange couplings (12 atoms, 500 k-points, spin-polarised): 7.0 min on 8 vCPUs (Intel Xeon).", "UppASD, classical Heisenberg Monte Carlo temperature scan with the model's ground state and spin waves (2 spins and 670 couplings per cell, supercells of some thousands of spins): 2.6 min on 2 vCPUs (Intel Xeon).", "Together these used 63 vCPU-minutes."]}}